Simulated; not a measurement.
{"formula": "Ba2InAlTe5", "space_group": "Cmc2_1", "property": "refractive index and optical absorption", "method": {"name": "r²SCAN+rVV10 by independent particles, moved to HSE06's gap, without excitons, local fields, phonons or spin–orbit coupling", "program": "dft", "known_error": "In our tests on 54 crystals with direct gaps over 1.2 eV, it missed the refractive index measured below the gap by 3% on average, while Abbe numbers were about a quarter too high, and absorption near the edge was often only half the measured."}, "notes": ["If p, d or f levels of Te form a band edge, spin–orbit coupling mixes them, which can brighten a weak or forbidden transition, though not one that parity forbids.", "The onsets share the error of HSE06's gap. In our tests on 150 semiconductors to which it gave 1 to 4 eV, HSE06 missed the measured gap by 0.3 eV on average, and was up to about 1 eV too narrow in ionic ones.", "The remaining notes are on the crystal's structure and ground state.", "Without spin–orbit coupling, a narrow gap in r²SCAN+rVV10 of a compound of Sb, Te, Hg or Tl can be too wide as well as too narrow.", "With spin–orbit coupling a gap in r²SCAN+rVV10 is usually too narrow, so it needn't be nearer the real one than the gap without."], "caution": "Some of these results are doubtful; see the notes after them.", "values": {"refractive_index_at_long_wavelengths": 2.8, "electronic_permittivity": 7.87, "refractive_index_at_589_nm": 3.11, "refractive_index_at_589_nm_by_polarisation": {"along a": 3.32, "along b": 3.14, "along c": 2.92}, "birefringence_at_long_wavelengths": 0.128, "birefringence_at_589_nm": 0.4, "abbe_number": null, "onset_of_direct_absorption_at_1_per_μm_eV": 1.57, "onset_above_band_gap_eV": 0.21, "onset_of_direct_absorption_at_10_per_μm_eV": 2.01, "direct_absorption_at_589_nm_per_μm": 13, "efficiency_of_an_ideal_solar_cell_0.5_μm_thick_by_direct_absorption_percent": 27.7}, "structure": {"cell": {"a": 4.383, "b": 21.186, "c": 13.645}, "sites": [["Ba", "4a", 0, 0.1143, 0], ["Ba", "4a", 0, 0.1195, 0.3861], ["In", "4a", 0, 0.2279, 0.6598], ["Al", "4a", 0, 0.4344, 0.2364], ["Te", "4a", 0, 0.043, 0.6301], ["Te", "4a", 0, 0.2813, 0.0152], ["Te", "4a", 0, 0.3153, 0.301], ["Te", "4a", 0, 0.3581, 0.692], ["Te", "4a", 0, 0.4946, 0.4012]], "relaxed_in": "r²SCAN+rVV10", "starting_structure": "a calculated one from the Alexandria database"}, "ground_state": {"method": "r²SCAN+rVV10", "program": "dft", "energy_above_hull_meV_per_atom": 40, "magnetic_order": "none"}, "notes_on_the_results": {"notes": ["Every transition is moved up by 0.31 eV, which makes the least direct gap 1.36 eV, as in HSE06. That is also its band gap.", "The transition across r²SCAN+rVV10's least direct gap, at Γ, is weak: its Kane energy 2|p|²/m is 0.48 eV, as a mean over polarisations (0.45 along a, 0.00 along b and 1.0 along c). That is summed over the 2 transitions within about 0.03 eV of the lowest. The first transition at that point whose mean Kane energy is 1 eV or more lies 0.85 eV higher.", "The polarisations' onsets lie close together: their spread, from where one reaches 1 per μm to where all do, is 0.08 eV.", "Up to 8 eV, the mean ε₂, smoothed by 0.1 eV, has a peak of 14 at 4.9 eV.", "Light of 589 nm lies above the direct gap, so the index there is the real part of a complex one, which we haven't tested and which can change fast with the wavelength. The mean index doesn't rise from 656 nm to 486, where it is 3.31 and 3.11, so it has no Abbe number.", "Sunlight (AM1.5G) offers 34.4 mA/cm² above the band gap of 1.36 eV, of which a film 500 nm thick on a mirror, with no reflection at its front, absorbs 28.4. With only the radiative loss of a perfect absorber with that gap, a film's efficiency would be 27.7%.", "Spin–orbit coupling, which is left out, narrows the least direct gap by 0.25 eV, and may move the onsets by as much."]}, "run_times": {"this_property": ["HSE06 single point with band energies (18 atoms, 24 k-points, bands at 5 k-points): 47 s on 32 vCPUs (AMD EPYC).", "r²SCAN+rVV10 single point with independent-particle optics (18 atoms, 40 k-points, 20-point k-mesh for the optics, 244 bands, k·p interpolation between the k-points): 3.9 min on 4 vCPUs (AMD EPYC).", "r²SCAN+rVV10 single point with independent-particle optics (18 atoms, 40 k-points, 1 k-point for the optics, 51 empty bands): 2.2 min on 4 vCPUs (AMD EPYC).", "Together these used 49 vCPU-minutes."]}}